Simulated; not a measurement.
{"formula": "KHo(CO3)2", "space_group": "C2/c", "property": "Bader charges", "method": {"name": "r²SCAN, with Bader's analysis of the density", "program": "our DFT code", "known_error": "In our tests on ten compounds of lanthanides with 4f in the core, our DFT code's charge on the lanthanide was 0.03 to 0.08 e higher than VASP's, and no other element's differed by more."}, "notes": ["A Bader charge is not an oxidation state: in a salt it's usually smaller, and in an alloy it also counts how the atoms share the space.", "Our own script averages the atoms' charges, and gives any maximum of the density on a bond between two like atoms of a non-metal or metalloid to those atoms.", "The remaining notes are on the crystal's structure and ground state.", "Ho is calculated as trivalent, with its 4f electrons held in the core, so their moment and levels are left out. Its PAW file is pslibrary's, regenerated with an added f projector that was set by agreement with VASP.", "The gap in r²SCAN is usually too narrow, but the 4f levels that are left out, above all Pr's and Tb's, can really lie inside a wide gap, and make the real one narrower still."], "structure": {"cell": {"a": 8.352, "b": 9.504, "c": 6.882, "beta": 110.04}, "sites": [["K", "4e", 0, 0.1221, 0.25], ["Ho", "4e", 0, 0.5928, 0.25], ["C", "8f", 0.2304, 0.3747, 0.2533], ["O", "8f", 0.0835, 0.3824, 0.1033], ["O", "8f", 0.1742, 0.2315, 0.7264], ["O", "8f", 0.2329, 0.0221, 0.6193]], "relaxed_in": "r²SCAN", "starting_structure": "a calculated one from the Materials Project"}, "values": {"mean_charges_e": {"K": 0.89, "Ho": 2.32, "C": 2.37, "O": -1.32}, "mean_basin_volumes_Å3": {"K": 19.1, "Ho": 12.6, "C": 3.1, "O": 15.1}}, "ground_state": {"method": "r²SCAN", "program": "our DFT code", "energy_above_hull_meV_per_atom": 0, "magnetic_order_without_4f_moments": "none"}, "run_times": {"this_property": ["Our DFT code, r²SCAN single point with Bader charges (20 atoms, 160 k-points): 10 s on 16 vCPUs (AMD EPYC)."]}}